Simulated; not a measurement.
{"film": "amorphous InGaZnO₄", "defect": "an oxygen vacancy", "method": "Plane-wave PAW DFT in VASP 6.6.1, with the potentials In_d, Ga_d_GW, Zn, O and H, at 450 eV, in a periodic amorphous cell of about 72 metal atoms, made self-consistent at the one k-point (¼, ¼, ¼). Each run begins with a rough one in PBEsol, which in a charged cell gives a BRMIX warning, as it starts from neutral atoms. Every run is a single point at a structure that r²SCAN relaxed in our DFT code, in a cell that a learned potential had quenched. A defect's structure is a minimum from a search about one site. It needn't be the lowest there, nor its charge the stable one. The cell has one defect for about 100 O, and a uniform background cancels any charge. Its O are matched to the perfect film's by the least movement, which also names any vacant site, and a distance from the defect is from the nearest of that site and its H. The O K edge is the absorption of X-rays by one O's 1s electron, in the dipole approximation, as the mean of three polarisations. The cell is made self-consistent, without spin, with a whole 1s electron or half of one taken from that O and from the cell, in the meta-GGA r²SCAN or LAK. With that density held, the empty levels are found at four special k-points. A line's energy is its level, plus the cost in total energy of the whole hole in the same functional, plus one constant for each method, which puts crystalline ZnO's highest peak at 537.6 eV, the median of seven published spectra, which span 1.1 eV. Lines are Gaussians, 1 eV wide at half height, and there are no vibrations or excitations of a second electron. Everything is for 528 to 548 eV. The edge is where the cross-section first reaches 0.25 Mb, the mean energy is weighted by it, and a peak is a maximum that stands out by 3% of the highest. An initial-state shift is the depth of r²SCAN's 1s level with no hole, less the mean in the perfect cell. For that, the levels of the half of the atoms that lie furthest from the defect are aligned with the perfect cell's. The O is the hydroxyl's, or at a vacancy the one within 4 Å whose level the vacancy changes most, up or down. It's compared with the O at the same site of the perfect film. A film's spectrum would be the mean over all its O. In, Ga and Zn count as bonded to O within 2.65, 2.35 and 2.5 Å, and to H within 2.45, 2.2 and 2.25, and H to O within 1.3.", "film's_making": "The film is modelled by 8 cubic, periodic and stoichiometric cells of 168 atoms, with no surface and no hydrogen of their own. A learned potential cooled each from a melt, at 10 K/ps from 1,900 to 700 K, at no pressure. r²SCAN relaxed the cells to zero pressure, though a cube keeps a shear stress of about 1 GPa, and aged them: it put a vacancy (neutral, and +2) or a proton at each O, or a hydride beside each metal atom, relaxed, undid that and relaxed again, and kept any form that was over 0.04 eV lower with no O–O or metal–metal bond. A wider search can still find lower ones. A sputtered or ALD film isn't made so, and its structure may differ.", "known_errors": "At three sites in r²SCAN with a whole hole, a 3×3×3 mesh in place of the four k-points changed the cross-section by 1% on average, and moved the edge and peaks by at most 0.1 eV, though a faint peak can come or go. No larger cell was tried, and no second code has repeated a spectrum.", "lab_check": "Six measured peaks of crystalline β-Ga₂O₃, In₂O₃ and Mg(OH)₂ were compared with our nearest ones. On the scale that we had fixed beforehand, from the highest peaks of ZnO and MgO, r²SCAN's with a whole hole were 1.0 eV off on average, or 30% of the peaks' spacing, which misses our bar of 15%. That matched different peaks of MgO, so after seeing the spectra we set the scale here on ZnO alone. On it the miss is 0.5 eV (15%) with a whole hole in either functional, which is no fresh test. Half a hole does as well on the oxides, but gives no separate first peak in the hydroxide. The heights weren't checked, and we found no measured spectrum of a film like these or of a defect.", "series": "O K edges: oxygen vacancies in amorphous InGaZnO₄", "cell": {"name": "cell 1, site 119", "atoms_with_no_defect": "In24 Ga24 Zn24 O96", "side_Å": 12.93, "film's_density_g/cm³": 5.84}, "charge": "0", "metals_about_the_vacant_site_in_the_perfect_film": "In2Ga", "atoms_within_4_Å_of_the_defect_or_described_below,_by_their_numbers_in_this_cell,_xyz_in_Å": "the vacant site: 0.00 0.00 0.00; In 18: 1.69 0.62 0.46; In 14: 0.18 -1.71 0.84; O 105: -0.46 -0.72 2.58; O 131: 0.30 1.60 -2.27; O 112: -1.47 -2.43 -0.12; O 99: 0.13 2.84 0.76; O 159: -2.23 1.85 -0.87; Ga 37: -1.66 2.40 0.80; In 12: 0.22 -0.38 -3.06; O 115: 0.57 -2.33 -2.14; O 88: 2.11 -2.47 0.33; O 80: 1.54 1.22 2.66; O 78: -1.84 -0.36 -2.87; Ga 35: -3.02 0.33 -1.66; O 82: 2.68 2.20 -0.69; O 142: -2.49 1.44 2.07; Ga 38: 2.10 1.83 -2.53; O 166: 2.31 0.04 -3.11; Ga 39: -0.87 -3.46 -1.55; O 117: 3.84 -0.01 0.75; Ga 26: 1.05 2.95 2.37; Ga 29: 2.26 -2.91 -1.48", "O": "atom 88", "is": "the most changed O within 4 Å", "neighbours_(and_how_many_O_each_metal_has)": "Ga at 1.87 Å (4 O), In at 2.07 Å (5 O), In at 2.13 Å (4 O)", "from_the_defect_Å": 3.26, "in_the_perfect_film": "Ga at 1.95 Å (4 O), In at 2.15 Å (5 O), In at 2.20 Å (5 O), In at 2.31 Å (5 O)", "moved_from_there_Å": 0.51, "initial-state_shift_in_r²SCAN_eV": -0.28, "of_which_the_change_from_the_perfect_film_eV": -0.97, "absorption_in_the_perfect_film": {"cross-section_in_Mb_at_every_0.5_eV_from_528_eV": {"r²SCAN, whole hole": "0.00 0.00 0.00 0.00 0.00 0.00 0.02 0.06 0.19 0.46 0.89 1.19 1.11 0.94 0.96 0.89 0.79 0.79 0.70 0.63 0.60 0.55 0.50 0.46 0.49 0.52 0.54 0.58 0.57 0.48 0.40 0.36 0.34 0.34 0.35 0.38 0.37 0.35 0.35 0.35 0.35", "r²SCAN, half a hole": "0.00 0.00 0.00 0.00 0.00 0.01 0.04 0.12 0.24 0.48 0.84 1.07 1.03 1.08 1.10 0.95 0.96 0.96 0.88 0.83 0.79 0.74 0.62 0.58 0.62 0.66 0.71 0.73 0.67 0.58 0.49 0.44 0.41 0.41 0.45 0.44 0.42 0.42 0.41 0.39 0.40", "LAK, whole hole": "0.00 0.00 0.00 0.00 0.00 0.00 0.02 0.07 0.20 0.49 0.90 1.15 1.08 0.94 0.93 0.85 0.79 0.74 0.63 0.58 0.58 0.53 0.47 0.44 0.48 0.51 0.51 0.55 0.56 0.48 0.41 0.36 0.34 0.33 0.34 0.37 0.37 0.35 0.35 0.35 0.34"}, "peaks_in_eV_(and_Mb)": {"r²SCAN, whole hole": "533.6 (1.20), 541.7 (0.59), 545.6 (0.38)", "r²SCAN, half a hole": "533.6 (1.07), 534.8 (1.12), 536.2 (0.98), 541.4 (0.74), 545.2 (0.46)", "LAK, whole hole": "533.6 (1.16), 541.8 (0.57), 545.7 (0.38)"}, "edge_eV": {"r²SCAN, whole hole": 532.15, "r²SCAN, half a hole": 532.03, "LAK, whole hole": 532.11}, "mean_energy_eV": {"r²SCAN, whole hole": 538.49, "r²SCAN, half a hole": 538.7, "LAK, whole hole": 538.48}}, "absorption_with_the_defect": {"cross-section_in_Mb_at_every_0.5_eV_from_528_eV": {"r²SCAN, whole hole": "0.00 0.00 0.00 0.00 0.01 0.07 0.18 0.31 0.46 0.57 0.59 0.61 0.70 0.78 0.81 0.82 0.81 0.75 0.65 0.60 0.60 0.57 0.58 0.63 0.64 0.57 0.49 0.44 0.44 0.49 0.54 0.54 0.50 0.47 0.45 0.45 0.43 0.36 0.30 0.28 0.27", "r²SCAN, half a hole": "0.00 0.00 0.00 0.02 0.06 0.14 0.25 0.39 0.51 0.56 0.57 0.66 0.73 0.77 0.81 0.88 0.91 0.83 0.74 0.73 0.72 0.70 0.76 0.84 0.81 0.68 0.57 0.53 0.56 0.61 0.64 0.62 0.58 0.57 0.58 0.57 0.48 0.39 0.36 0.33 0.31", "LAK, whole hole": "0.00 0.00 0.00 0.00 0.02 0.08 0.19 0.31 0.45 0.55 0.58 0.62 0.71 0.75 0.80 0.82 0.78 0.70 0.60 0.56 0.57 0.54 0.57 0.61 0.61 0.54 0.48 0.44 0.45 0.49 0.53 0.53 0.49 0.45 0.44 0.44 0.41 0.34 0.29 0.27 0.26"}, "peaks_in_eV_(and_Mb)": {"r²SCAN, whole hole": "535.4 (0.82), 539.8 (0.64), 543.2 (0.55)", "r²SCAN, half a hole": "535.9 (0.91), 539.6 (0.85), 543.0 (0.64)", "LAK, whole hole": "535.4 (0.82), 539.7 (0.62), 543.2 (0.54)"}, "edge_eV": {"r²SCAN, whole hole": 531.29, "r²SCAN, half a hole": 531.02, "LAK, whole hole": 531.25}, "mean_energy_eV": {"r²SCAN, whole hole": 538.74, "r²SCAN, half a hole": 538.89, "LAK, whole hole": 538.72}}, "change_from_the_perfect_film_eV": {"edge": {"r²SCAN, whole hole": -0.86, "r²SCAN, half a hole": -1.01, "LAK, whole hole": -0.86}, "mean energy": {"r²SCAN, whole hole": 0.25, "r²SCAN, half a hole": 0.2, "LAK, whole hole": 0.24}}, "run_times": ["r²SCAN ground state, with core levels and field gradients, in VASP, 2 runs (167 to 168 atoms): 577 to 715 s each on 16 vCPUs (AMD EPYC).", "r²SCAN single point with a core hole, and its absorption at that density, in VASP, 2 runs (167 to 168 atoms): 2,255 to 2,449 s each on 16 vCPUs (AMD EPYC).", "r²SCAN single point with half a core hole, and its absorption at that density, in VASP, 2 runs (167 to 168 atoms): 1,689 to 1,914 s each on 16 vCPUs (AMD EPYC, Intel Xeon).", "LAK single point with a core hole, and its absorption at that density, in VASP, 2 runs (167 to 168 atoms): 1,808 to 2,541 s each on 16 vCPUs (AMD EPYC, Intel Xeon).", "LAK ground state, with core levels and field gradients, in VASP, 2 runs (167 to 168 atoms): 547 to 1,128 s each on 16 vCPUs (AMD EPYC)."]}